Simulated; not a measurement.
{"formula": "SrCoF4", "space_group": "P2_1", "property": "effective masses", "method": {"name": "r²SCAN+U without spin–orbit coupling or phonons, as the bare bands' conductivity masses, averaged over each edge's carriers at 300 K", "program": "The DFT code and BoltzTraP2 26.3.1"}, "notes": ["A carrier's mass is the harmonic mean over directions.", "The distance to the next band is the least at one k-point, among the states within 0.1 eV of the edge.", "The moments are held in their order, which a real crystal may have lost at 300 K. Another order, even of nearly the same energy, can halve or double a heavy mass.", "Values are capped at 50 mₑ. A heavier mass is only rough, and the interpolation's noise can make it far too light.", "These masses can depend strongly on the U, and with the same U two codes differed by a quarter in one of our tests. Real carriers in such a crystal may hop as small polarons, which are left out.", "The remaining notes are on the crystal's structure and ground state.", "In our tests on five chlorides and bromides, the gap in r²SCAN with a U was up to 1.5 eV too narrow. We have tested no fluoride, whose gap may be several eV too narrow.", "r²SCAN+U can choose the wrong magnetic order, or give one to a crystal that really has none.", "With a U, an order of the d orbitals can distort a crystal far more than it really does."], "caution": "Some of these results are doubtful; see the notes after them.", "structure": {"cell": {"a": 4.036, "b": 5.639, "c": 7.531, "beta": 104.96}, "sites": [["Sr", "2a", 0.1596, 0, 0.3177], ["Co", "2a", 0.4114, 0.0566, 0.8269], ["F", "2a", 0.0881, 0.5776, 0.1734], ["F", "2a", 0.2921, 0.255, 0.5904], ["F", "2a", 0.335, 0.7638, 0.6696], ["F", "2a", 0.4681, 0.4007, 0.9251]], "relaxed_in": "r²SCAN+U (U = 2.3 eV on Co)", "starting_structure": "a calculated one from the Open Quantum Materials Database"}, "values": {"electron_mass_mₑ": "over 50", "electron_masses_by_direction_mₑ": {"at 2° from a": "over 50", "along b": "over 50", "at 2° from the normal to the ab plane": "over 50"}, "electron_density_of_states_mass_mₑ": 49, "effective_density_of_conduction_states_at_300_K_per_cm3": 8.5e+21, "distance_to_the_next_conduction_band_of_its_spin_eV": 0.0, "hole_mass_mₑ": "over 50", "hole_masses_by_direction_mₑ": {"along a": 38, "along b": "over 50", "normal to the ab plane": "over 50"}, "hole_density_of_states_mass_mₑ": 35, "effective_density_of_valence_states_at_300_K_per_cm3": 5.2e+21, "distance_to_the_next_valence_band_of_its_spin_eV": 0.0}, "ground_state": {"method": "r²SCAN+U", "program": "dft", "energy_above_hull_meV_per_atom": 28, "magnetic_order": "antiferromagnetic"}, "notes_on_the_results": {"notes": ["Electrons: 980 mₑ at 2° from a, 2300 along b and 4600 at 2° from the normal to the ab plane, with a harmonic mean of 1800. Their density-of-states mass, with all bands and valleys, is 48.7 mₑ. At the edge's own wavevector, the next band of its spin lies 0.01 eV higher. Among the states within 0.1 eV of the edge, that vertical distance falls to zero.", "Holes: 38.5 mₑ along a, 170 along b and 590 normal to the ab plane, with a harmonic mean of 90. Their density-of-states mass, with all bands and valleys, is 35.2 mₑ. At the edge's own wavevector, the next band of its spin lies 0.04 eV lower. Among the states within 0.1 eV of the edge, that vertical distance falls to zero.", "The magnetic cell is twice as large as the crystal's primitive cell. That folds the bands, so the next band can be the same one, brought from another wavevector.", "The remaining notes are on the crystal's structure and ground state.", "The crystal's relaxation began in space group Cmc2_1 with 12 atoms in the primitive cell, and didn't keep that symmetry."], "on_the_method": {"known_error": "We have no test on magnets or on bands as narrow as its electrons' and holes', whose masses depend strongly on the functional and the U, and whose real carriers often hop as small polarons."}}, "run_times": {"this_property": ["r²SCAN+U single point with band energies, 4 runs (24 atoms, 120 k-points, spin-polarised): from 49 s (bands at 40 k-points) to 3.6 min (bands at 320 k-points) on 16 vCPUs (Intel Xeon), summing to 8.5 min.", "BoltzTraP2, band interpolation and Boltzmann transport (24 atoms, 12 bands, 53 irreducible k-points): 6 s on 4 vCPUs (AMD EPYC).", "Together these used 2.3 vCPU-hours."]}}